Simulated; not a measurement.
{"film": "amorphous WO₃", "guest": "Nb", "method": "Plane-wave PAW DFT in our DFT code, at Γ, in fixed periodic cells with one added atom of the guest. Many starts were proposed by a learned potential, and r²SCAN found every structure here, with a cutoff of 330 eV, coarse grids and a held total spin. Energies are single points at those structures, with a free spin and the program's search for lower electronic states, in r²SCAN, r²SCAN+rVV10 and PBEsol at 570 eV, and in HSE06 and DD-PBE0 at 510 eV. (The cutoffs are smooth, and the program's warnings quote their upper ends, 10% higher.) Another method may prefer another site, spin or path than r²SCAN's. DD-PBE0 is PBE0 with 1/ε∞ of exact exchange, here 0.29. A full shell with a wide gap was tested for a magnetic state only in r²SCAN. There is no spin–orbit coupling, and no thermal or zero-point term. A cell's highest filled and lowest empty Kohn–Sham levels are given where they lie at the guest, shifted for its images, which can put them outside the gap.", "cells": "The film is modelled by 6 periodic cells, with no surface, which were chosen from 7 for a low energy and a wide gap. First the learned potential PET-MAD-S 1.6 quenched them from the melt at a median rate of about 70 K/ps, with springs to keep hot anions from pairing. r²SCAN, in an earlier build of our DFT code, then aged each by keeping whichever of over 100 local disturbances lowered it, and r²SCAN+rVV10 relaxed it to zero stress. The cells that are wide enough to use are open ones, with large voids and many terminal O. This record uses 2 of them.", "check_against_measurements": "We found no measured energy of solution or charge level to check these against. Ten ions' bonds in silica, two silicate glasses and As₂Se₃ were a mean of 3.7% from those in X-ray absorption, and mostly too long, which missed our mark of 3%. The measured ions have compensating charges nearby, which these lack, and six are in a glass of another composition.", "known_errors": "Cells scatter by a median 0.14 eV, and in 10 trials another seed's first search moved the stablest energy by a mean of 0.15 eV (each about 6% of a typical one), and at worst by 0.65 eV. In cells four times as large, 9 energies at charge +1 moved by a mean of 0.02 eV (about 1%), 16 at +2 by 0.10 eV (2%), and 10 at higher charges by 0.25 eV (5%), and at worst by 0.53 eV. About a tenth of charged sites have a potential that is centred away from the guest, and can be further off. VASP's r²SCAN, at the same structures, differed from 21 energies of solution by a mean of 0.04 eV (1.5%). A search twice as hard found a site over 0.1 eV lower for 16 of 81 charges, and ended that much higher for 3. Real films have rarer and deeper sites, and other defects, than a few small cells do, and their density may differ.", "film_alone": {"atoms_in_a_cell": {"O": 81, "W": 27}, "density_g_per_cm3": 5.0, "gap_at_Γ_eV": {"r²SCAN": 2.71, "r²SCAN+rVV10": 2.71, "PBEsol": 2.35, "HSE06": 3.7, "DD-PBE0": 4.81}}, "definitions": "An energy of solution is that of moving one atom from its own crystal (bcc Nb, relaxed in each semilocal method on a dense mesh), or from the vacuum, to the lowest site found in a cell. Any electrons go to or from the middle of that method's gap. A real contact sets another Fermi level, and each eV higher adds the charge × 1 eV, so a negative energy needn't mean that the metal dissolves. A charge is the whole cell's, and needn't be the guest's oxidation state. Its images are corrected by Kumagai and Oba's scheme. Charges from 0 to +5 were tried. A learned potential relaxed over 100 starts in a cell, in its voids and its bonds, and at each charge r²SCAN relaxed the lowest few and some others. In cell 2 r²SCAN also started from low sites found there for Ta. The guest replaces no atom, so a slow reaction with the film could end lower. A charge has values only if r²SCAN leaves no loose electron, hole or spin in the film in at least half of the cells, though the film's own bonds may take up or give a pair of electrons. A level under 0 or over the gap lies in a band. Two of the film's atoms count as bonded up to 0.33 Å over their covalent radii's sum, unless both are Si, Ge, B or P and they share two or more N, O or C neighbours. A bond is listed as broken or made only if their distance also changes by over 0.5 Å, and a metal's contacts with metals, Si or Ge aren't listed.", "stablest_charge_at_mid-gap": {"r²SCAN": "+5", "r²SCAN+rVV10": "+5", "PBEsol": "+5", "HSE06": "+5", "DD-PBE0": "+5"}, "its_mean_energy_of_solution_eV": {"from_its_crystal": {"r²SCAN": -9.57, "r²SCAN+rVV10": -9.21, "PBEsol": -8.7}, "from_the_free_atom": {"r²SCAN": -15.99, "r²SCAN+rVV10": -15.97, "PBEsol": -16.41, "HSE06": -17.11, "DD-PBE0": -17.35}}, "references'_moments_μB": {"the_free_atom": 5.0}, "methods_agree_on": {"the_sign_from_its_crystal": true, "the_sign_from_the_free_atom": true}, "by_charge": {"+5": {"mean_from_its_crystal_eV": {"r²SCAN": -9.57, "r²SCAN+rVV10": -9.21, "PBEsol": -8.7}, "mean_from_the_free_atom_eV": {"r²SCAN": -15.99, "r²SCAN+rVV10": -15.97, "PBEsol": -16.41, "HSE06": -17.11, "DD-PBE0": -17.35}, "r²SCAN_lowest_sites": {"cell 1": {"charge_correction_in_that_eV": 1.12, "film's_bonds_changed": {"broken": {"W–O": 16}, "made": {"W–O": 14}}, "neighbours_Å": "O 1.81, O 1.94, O 1.99, O 2.06, O 2.08, O 2.23", "guest's_Bader_charge_e": 2.87, "cell's_moment_μB": 0, "atoms_within_3.6_Å_of_the_guest_xyz": "O -1.59 0.77 -0.41; O 1.07 1.48 0.65; O 1.09 -1.40 -0.90; O -0.01 -0.08 2.06; O -1.02 -1.70 0.61; O 0.59 0.98 -1.92; W 1.10 1.42 2.56; W -1.59 -1.66 2.34"}, "cell 2": {"from_its_crystal_eV": -9.45, "charge_correction_in_that_eV": 1.08, "film's_bonds_changed": {"broken": {"W–O": 10}, "made": {"W–O": 9}}, "neighbours_Å": "O 1.78, O 1.92, O 1.95, O 1.99, O 2.10, O 2.86", "guest's_Bader_charge_e": 2.88, "cell's_moment_μB": 0, "atoms_within_3.6_Å_of_the_guest_xyz": "O 1.72 0.06 0.45; O 0.11 -1.48 -1.22; O -0.03 0.98 -1.68; O -1.02 -1.31 1.09; O -0.38 1.96 0.63; O 0.63 0.44 2.76; W 2.67 0.65 2.16; O 2.00 2.38 1.67"}}}}, "charges_with_no_value": {"0": "In r²SCAN an electron lies in the film, away from the guest, in most or all of the cells.", "+1": "In r²SCAN an electron lies in the film, away from the guest, in most or all of the cells.", "+2": "In r²SCAN an electron lies in the film, away from the guest, in most or all of the cells.", "+3": "In r²SCAN an electron lies in the film, away from the guest, in most or all of the cells.", "+4": "In r²SCAN an electron lies in the film, away from the guest, in most or all of the cells."}, "doubts": ["Some of these results are doubtful; see the notes after them."], "notes_on_the_results": {"doubts": ["At charge +5 in cell 2, the film ends 0.78 eV lower in r²SCAN once the guest is taken out again, and that gain isn't counted."]}, "run_times": ["the guest's starting places, by geometry alone, 2 runs: 12 to 13 s each on 4 vCPUs (AMD EPYC 9755).", "relaxations with a learned potential, and not DFT, 24 runs (109 atoms): 6 to 20 s each on one shared H100.", "relaxations at each charge, in r²SCAN at the searches' cutoff, in our DFT code, 2 runs (109 atoms): 179 to 212 s each on one H100.", "relaxations at each charge, in r²SCAN at the searches' cutoff, in our DFT code, 3 runs (109 atoms): 2 to 48 s each on 4 vCPUs (AMD EPYC 9755).", "single points in r²SCAN, then r²SCAN+rVV10, then PBEsol, with the search for lower states, in our DFT code, 4 runs (108 to 109 atoms): 149 to 438 s each on 8 vCPUs (AMD EPYC, AMD EPYC 9755).", "single points in HSE06, then DD-PBE0, with the search for lower states, in our DFT code, 2 runs (108 atoms): 16 to 29 s each on one H200.", "relaxations of the film with the guest taken out, in r²SCAN at the searches' cutoff, in our DFT code, 2 runs (108 atoms): 369 to 396 s each on 4 vCPUs (AMD EPYC 9755).", "single points in r²SCAN, with the search for lower states, in our DFT code, 2 runs (108 atoms): 119 to 165 s each on 8 vCPUs (AMD EPYC 9755).", "single points in HSE06, then DD-PBE0, with the search for lower states, in our DFT code, 2 runs (109 atoms): 22 to 24 s each on one H100.", "the free atom in r²SCAN, in our DFT code (1 atoms): 62 s on 8 vCPUs (AMD EPYC).", "the free atom in r²SCAN+rVV10, in our DFT code (1 atoms): 88 s on 8 vCPUs (AMD EPYC).", "the free atom in PBEsol, in our DFT code (1 atoms): 135 s on 8 vCPUs (AMD EPYC).", "the free atom in HSE06, in our DFT code (1 atoms): 79 s on 8 vCPUs (AMD EPYC).", "the free atom in DD-PBE0, in our DFT code (1 atoms): 145 s on 8 vCPUs (AMD EPYC 9755).", "the guest's own crystal, relaxed in r²SCAN, in our DFT code (1 atoms): 11 s on 8 vCPUs (AMD EPYC).", "the guest's own crystal, relaxed in r²SCAN+rVV10, in our DFT code (1 atoms): 13 s on 8 vCPUs (AMD EPYC).", "the guest's own crystal, relaxed in PBEsol, in our DFT code (1 atoms): 10 s on 8 vCPUs (AMD EPYC)."]}